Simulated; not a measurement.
{"formula": "Cs2Ce2TeS3", "space_group": "P3m1", "property": "orbital make-up of the electronic states", "method": {"name": "r²SCAN+rVV10, with Löwdin's projections of the states", "program": "our DFT code", "known_error": "In our tests on 61 crystals, our DFT code and VASP agreed within 0.05 eV on a centre and 1 point on a share nine times in ten, but another choice of orbitals often changes a share by 10 to 60% of itself, and typically moves a centre by 0.1 eV, or by 0.3 for an early metal's d and 0.7 for a metal's p."}, "notes": ["Our DFT code projects the states on free atoms' orbitals, made orthogonal by Löwdin's method, and our own script averages over energy, so counts and shares are approximate.", "A shell's centre is the mean energy of the middle 80% of its filled states, over all its element's atoms, and its marks are the means around their 10% and 90% points. Its count includes its share of the bonds, so a formally empty shell has one too.", "Energies are from the valence-band top, and states are counted down to −12 eV, or −17 for Cs 5p, Ce 5d, Te 5s, Te 5p and S 3p. A shell may have gaps between its marks, so its centre is a mean and needn't be a level. Weight in a distant band can pull a mark far out, and the centre too.", "The shares of the highest filled and the lowest empty state are means over any states that are degenerate with them. Those within 0.3 eV can differ, since a flatter band nearby can outweigh that state.", "The rest of the states lies in shells that aren't named, such as most elements' outer s, or in no orbital, as between the atoms. Most metals' empty p shells aren't projected on, so their neighbours' counts and shares take in part of that weight.", "The empty d shell of Cs isn't projected on, so the other atoms' shares take in part of that weight.", "The d shell of Ce is wide enough to take in part of the neighbours' states, so its weight in the filled states can be too high.", "These states are calculated without spin–orbit coupling, which would split Ce 4f, Cs 5p and Te 5p, and could mix or swap the make-up of the band edges.", "The remaining notes are on the crystal's structure and ground state.", "r²SCAN leaves the 4f electron of trivalent Ce at the Fermi level, which can make an insulator a metal. A partly filled 4f shell has several states in r²SCAN, and a calculation can end in one that is up to 0.1 eV per atom above the lowest.", "Beside the open 4f shell of trivalent Ce, Eu or Yb, the gap in r²SCAN+rVV10 usually opens at the 4f levels, and was 4 to 8 times too narrow in our tests on five oxides.", "With spin–orbit coupling a gap in r²SCAN+rVV10 is usually too narrow, so it needn't be nearer the real one than the gap without.", "r²SCAN+rVV10 can choose the wrong magnetic order, or give one to a crystal that really has none."], "caution": "The crystal's structure or ground state is in some doubt; see the notes after the results.", "structure": {"cell": {"a": 4.345, "c": 16.504}, "sites": [["Cs", "1a", 0, 0, 0], ["Cs", "1b", "1/3", "2/3", 0.4781], ["Ce", "1c", "2/3", "1/3", 0.2387], ["Ce", "1c", "2/3", "1/3", 0.7617], ["Te", "1a", 0, 0, 0.6447], ["S", "1a", 0, 0, 0.327], ["S", "1b", "1/3", "2/3", 0.1494], ["S", "1b", "1/3", "2/3", 0.8484]], "relaxed_in": "r²SCAN+rVV10", "starting_structure": "a calculated one from the Open Quantum Materials Database"}, "values": {"filled_shells": {"Cs 5p": {"electrons_per_atom": 6.0, "centre_eV": -9.62, "lower_mark_eV": -10.1, "upper_mark_eV": -9.4}, "Ce 5d": {"electrons_per_atom": 1.7, "centre_eV": null, "lower_mark_eV": null, "upper_mark_eV": -2.1}, "Ce 4f": {"electrons_per_atom": 1.2, "centre_eV": -0.33, "lower_mark_eV": -2.3, "upper_mark_eV": 0.0}, "Te 5s": {"electrons_per_atom": 1.7, "centre_eV": -10.67, "lower_mark_eV": -11.0, "upper_mark_eV": -9.5}, "Te 5p": {"electrons_per_atom": 4.7, "centre_eV": -2.11, "lower_mark_eV": -3.2, "upper_mark_eV": -1.4}, "S 3p": {"electrons_per_atom": 4.9, "centre_eV": -3.06, "lower_mark_eV": -3.8, "upper_mark_eV": -2.3}}, "shares_within_0.3_eV_of_the_valence_band_top_percent": {"Ce 4f": 99}, "shares_within_0.3_eV_of_the_conduction_band_bottom_percent": {"Ce 4f": 84, "Ce 5d": 11, "S 3p": 1, "the rest": 4}, "shares_of_the_highest_filled_state_percent": {"Ce 4f": 100}, "shares_of_the_lowest_empty_state_percent": {"Ce 5d": 65, "S 3p": 4, "Ce 4f": 2, "Te 5p": 1, "the rest": 28}, "other_spins_edge_below_the_valence_band_top_eV": 0.97, "other_spins_edge_above_the_conduction_band_bottom_eV": 0.14, "top_and_bottom_have_opposite_spins": false}, "ground_state": {"method": "r²SCAN+rVV10", "program": "our DFT code", "energy_above_hull_meV_per_atom": 20, "magnetic_order": "ferromagnetic", "kind_of_order_is_decided_in_this_method": false}, "notes_on_the_results": {"notes": ["Part of Ce 5d lies far down, among the s bands, which pull its lower mark down to −11.9 eV, and can pull its centre too, which comes out at −3.97 eV, so neither is given as a value.", "The highest energy at which Cs 5p holds most of the states is −9.23 eV, and the next band begins 5.00 eV above that.", "The remaining notes are on the crystal's structure and ground state.", "The magnetic order is undecided, since the lowest states are too close to rank with confidence.", "The gap depends on the order: in r²SCAN+rVV10 and on the same k-points, another state, with opposed spins and no net moment, has a gap that is 0.08 eV wider."]}, "run_times": {"this_property": ["Our DFT code, r²SCAN+rVV10 single point with density of states (8 atoms, 192 k-points, 900-point k-mesh for the density of states, spin-polarised): 43 s on 16 vCPUs (AMD EPYC)."]}}